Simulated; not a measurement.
{"formula": "Th2CoNi", "space_group": "P2_1/m", "property": "relaxed structure and formation energy", "method": {"name": "r²SCAN", "program": "our DFT code", "known_error": "On alloys and other crystals with few anions or none in our tests, it missed measured formation enthalpies by 0.05 eV per atom and volumes by 1.5% on average. Its competing phases and elements may have used any of our builds. Put on one zero, their energies agreed within 0.13 meV per atom in nine of ten, but about one magnetic run in fifty ended in another state."}, "notes": ["A learned potential took the relaxation's first steps, and DFT finished it. No distortion of lower symmetry was looked for, except any that an order of spins or orbitals brings, so the crystal may be unstable against one.", "The values with spin–orbit coupling rest on a further run, with no atom moved. All the others leave it out. In our tests on ThN and ThTe, the coupling raised the formation energy by 0.01 eV per atom in our DFT code, but by 0.06 and 0.03 in VASP.", "The hull is built from a list of measured and predicted phases of these elements, in the same method. Most of those were relaxed by a learned potential and then loosely by DFT, which in a few left the potential's cell as it was.", "In our tests the cohesive energies of 22 transition metals missed by 0.4 eV per atom on average, and a compound carries its elements' errors in proportion.", "In our tests the cohesive energies of Th to Cm missed by up to 1 eV per atom.", "The states at the Fermi level are averaged over about 0.1 eV.", "A label such as Th1 counts that element's sites, in the structure's order.", "Our list of phases has no other structure of this formula, so none was compared.", "r²SCAN puts the magnetic metals Cr, Fe and Co too low in energy beside many of their compounds, so one that has been made can seem unstable, most of all where that element is among its competing phases. In our tests, the formation energies of CoSb, Co₂P, Zr₂Co, HfCo₂, FeGe, FeSi and Cr₃Si lay about 0.1 to 0.2 eV per atom above measured ones, but those of Pt's alloys with Cr or Fe (CrPt₃, FePt, FePt₃ and Fe₃Pt) lay about as far below.", "Thorium has no stable isotope, so this crystal is radioactive."], "structure": {"cell": {"a": 5.875, "b": 4.098, "c": 7.424, "beta": 109.04}, "sites": [["Th", "2e", 0.234, 0.25, 0.43], ["Th", "2e", 0.2345, 0.25, 0.9406], ["Co", "2e", 0.6919, 0.25, 0.7915], ["Ni", "2e", 0.6661, 0.25, 0.2928]], "relaxed_in": "r²SCAN", "before_relaxation": {"source": "a calculated one from the Open Quantum Materials Database", "space_group": "P2_1/m", "cell": {"a": 5.821, "b": 4.153, "c": 7.444, "beta": 109.42}, "sites": [["Th", "2e", 0.2314, 0.25, 0.4292], ["Th", "2e", 0.2324, 0.25, 0.9393], ["Co", "2e", 0.6906, 0.25, 0.7921], ["Ni", "2e", 0.6685, 0.25, 0.2932]]}}, "values": {"formation_energy_eV_per_atom": -0.288, "energy_above_hull_meV_per_atom": 0, "cohesive_energy_eV_per_atom": 5.6, "band_gap_eV": 0.0, "states_at_fermi_level_per_eV_per_atom": 0.63, "unenhanced_sommerfeld_coefficient_mJ_per_K2_per_mol_of_atoms": 1.48, "density_g_per_cm3": 11.44, "volume_Å3_per_atom": 21.12, "magnetic_order": "none", "formation_energy_with_spin_orbit_eV_per_atom": -0.316, "band_gap_with_spin_orbit_eV": 0.0, "states_at_fermi_level_with_spin_orbit_per_eV_per_atom": 0.65, "dimensions_of_bonding": 3, "is_polar": false, "nearest_neighbours_Å": {"Th–Co": 2.75, "Th–Ni": 2.83}, "neighbours": {"Th1": "3 Co (2 at 2.75 and 1 at 3.12 Å), 4 Ni (2 at 2.83, 1 at 3.03 and 1 at 3.15 Å) and 8 Th at 3.60 to 3.83 Å", "Th2": "4 Co (2 at 2.79, 1 at 3.01 and 1 at 3.22 Å), 3 Ni (2 at 2.86 and 1 at 2.99 Å) and 8 Th at 3.59 to 3.79 Å", "Co": "7 Th at 2.75 to 3.22 Å and 2 Ni at 2.86 Å", "Ni": "7 Th at 2.83 to 3.15 Å and 2 Co at 2.86 Å"}, "lowest_mixture_of_other_formulas": [{"formula": "ThCo", "space_group": "Cmcm", "share_of_atoms": 0.5, "formation_energy_eV_per_atom": -0.168, "structure_is_from": "the Materials Project"}, {"formula": "ThNi", "space_group": "Pnma", "share_of_atoms": 0.5, "formation_energy_eV_per_atom": -0.391}], "energy_above_that_mixture_meV_per_atom": -8}, "notes_on_the_results": {"notes": ["The formation energy is relative to fcc Th, ferromagnetic fcc Co (lower in r²SCAN than its usual form) and ferromagnetic fcc Ni.", "The relaxed crystal is itself among the listed phases, one from OQMD.", "No lower state came from starting with parallel or opposed spins."]}, "run_times": {"relaxation_and_ground_state": ["The learned potential PET-OMat, first guess at the structure, which DFT may not use (8 atoms): 7 s on 4 vCPUs (Intel Xeon).", "Our DFT code, r²SCAN single point, 8 runs (8 atoms): from 20 s (200 k-points, light settings) to 71 s (200 k-points, spin-polarised, light settings) on 4 vCPUs (Intel Xeon), summing to 4.7 min.", "Our DFT code, r²SCAN single point, 5 runs: from 22 s (16 atoms, 100 k-points, spin-polarised, light settings) to 54 s (16 atoms, 120 k-points, spin-polarised, light settings) on 16 vCPUs (Intel Xeon), summing to 2.7 min.", "Our DFT code, r²SCAN relaxation, 2 runs (8 atoms): 17 s (240 k-points, 6 steps) and 23 s (528 k-points, 4 steps) on 16 vCPUs (Intel Xeon).", "Our DFT code, r²SCAN single point with band energies (8 atoms, 270 k-points, bands at 366 k-points): 20 s on 16 vCPUs (Intel Xeon).", "Our DFT code, r²SCAN single point with density of states (8 atoms, 120 k-points, 960-point k-mesh for the density of states): 10 s on 16 vCPUs (Intel Xeon).", "Our DFT code, r²SCAN+SOC single point with density of states (8 atoms, 120 k-points, 960-point k-mesh for the density of states): 65 s on 16 vCPUs (Intel Xeon).", "Together these used 99 vCPU-minutes."]}}